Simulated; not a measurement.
{"formula": "CeSF", "space_group": "P4/nmm", "property": "electric field gradients and quadrupole couplings", "method": {"name": "r²SCAN", "program": "dft", "known_error": "In our tests on 74 crystals, none a known magnet or with a U, 83 quadrupole couplings lay typically 10% from the measured ones, but small ones can be far off, and in four salts with nearly degenerate d orbitals Fe's Mössbauer splittings were mostly 1.6 to 3 times too large."}, "notes": ["The gradients are for atoms at rest. Vzz is the tensor's principal value of largest size. A coupling is the size of eQVzz/h, for the isotope's tabulated quadrupole moment Q (Stone, IAEA, INDC(NDS)-0833, 2021).", "Spin–orbit coupling is left out, which can move the gradients at and beside Ce. In our tests it moved some heavy elements' by next to nothing, and Bi's in Bi₂Se₃ by over half.", "The gradients are those of the magnetic state, whose order, uneven filling of the orbitals or slight distortion can give a site a gradient or an asymmetry that the structure's symmetry forbids. Where it makes a site's atoms differ, the largest is given. An NQR line leaves out the hyperfine field of that order, which would split it.", "The remaining notes are on the crystal's structure and ground state.", "r²SCAN leaves the 4f electron of trivalent Ce at the Fermi level, which can make an insulator a metal. A partly filled 4f shell has several states in r²SCAN, and a calculation can end in one that is up to 0.1 eV per atom above the lowest.", "Beside the open 4f shell of trivalent Ce, Eu or Yb, the gap in r²SCAN usually opens at the 4f levels, and was 4 to 8 times too narrow in our tests on five oxides.", "r²SCAN can choose the wrong magnetic order, or give one to a crystal that really has none."], "caution": "The crystal's structure or ground state is in some doubt; see the notes after the results.", "values": {"sites": {"Ce": {"Vzz_1e21_V_per_m2": null}, "S": {"Vzz_1e21_V_per_m2": -2.37, "asymmetry": 0.09, "Vzz_axis": "along c (towards a neighbouring Ce)", "isotope": "33S", "quadrupole_coupling_size_MHz": 3.98, "highest_NQR_line_MHz": 1.99}, "F": {"Vzz_1e21_V_per_m2": 1.19, "asymmetry": 0.46}}}, "structure": {"origin_choice": 2, "cell": {"a": 3.993, "c": 6.96}, "sites": [["Ce", "2c", 0.25, 0.25, 0.2303], ["S", "2c", 0.25, 0.25, 0.6501], ["F", "2a", 0.75, 0.25, 0]], "relaxed_in": "r²SCAN", "starting_structure": "a measured one from the Crystallography Open Database"}, "ground_state": {"method": "r²SCAN", "program": "dft", "energy_above_hull_meV_per_atom": 0, "magnetic_order": "ferromagnetic", "kind_of_order_is_decided_in_this_method": false}, "notes_on_the_results": {"notes": ["In 10²¹ V/m², Vzz comes out as +2.85 (asymmetry 0.67) at Ce. That isn't given as a value, since the f shell may be partly filled, and this calculation can't be relied on for which of its orbitals are filled.", "By Löwdin's projections, S's p orbital along the axis of Vzz holds 1.61 electrons, and the two across it 1.56 each on average. These counts move charge from anions to cations, so they compare only between sites with like neighbours, and to about 0.03 electron. In our tests an imbalance of under 0.2 electron followed the gradient poorly.", "The remaining notes are on the crystal's structure and ground state.", "The magnetic order is undecided, since the lowest states are too close to rank with confidence.", "The gap depends on the order: in r²SCAN and on the same k-points, another state, with opposed spins and no net moment, has a gap that is 0.11 eV wider.", "A distortion to a lower symmetry strains the crystal by up to 0.3%, which is averaged out in the structure that is given."]}, "run_times": {"this_property": ["r²SCAN single point with electric field gradients (6 atoms, 392 k-points, spin-polarised): 1.8 min on 4 vCPUs (AMD EPYC).", "r²SCAN single point (6 atoms, 392 k-points, spin-polarised): 2.2 min on 4 vCPUs (AMD EPYC).", "Together these used 16 vCPU-minutes."]}}